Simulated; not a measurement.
{"material": "amorphous SiO₂/largely crystalline HfO₂ with an oxide layer of 75% Rb and 25% Ta", "family": "dipole layers between amorphous silica and largely crystalline hafnia", "design": {"dopant": "Ta", "codopant": "Rb", "share": 75}, "added_cations_1e14_per_cm2": {"Rb": 5.44, "Ta": 1.81}, "method": "Learned potentials made this structure. NEP89 quenched the two films, and PET-MAD relaxed them, and then, with every mass set to 25 u, melted the middle of the stack at 5000 K, held it at 3200 K for 4.5 ps, cooled it to 1400 K in 9 ps and then to 100 K, and relaxed it. r²SCAN at 500 eV (PAW, Γ point, dipole correction) then relaxed it for up to 12 steps, towards 0.12 eV/Å. Atoms tagged 0 stayed where the potentials put them, and those tagged 2 moved as one body. The undoped stacks' and crystalline oxides' values were calculated beforehand in the DFT code, with the same PAW files. A threshold shift is the vacuum step of a blank, which is the same stack with a layer of HfO₂, less this stack's.", "check_against_measurements": "This method missed its check: for six elements, differences between mean shifts were 0.32 V off, where 0.25 was allowed and predicting no change gives 0.44. That supports a large change's direction, and not its size. The other quantities are unchecked. No measured shift was compared for Rb.", "limits": "There is no silicon channel, gate metal or fixed charge, and the layer was put at the interface by hand. The potentials have no explicit long-range electrostatics. PET-MAD's energies favour large dipoles more than r²SCAN's do, so it probably exaggerates differences between layers. The slab's free faces can set its gap. The melt's height is fixed by an assumed volume for each oxide, which the added thickness mostly repeats.", "note": "This is one small glass. Its step scatters from glass to glass by 0.6 to 1.2 V, depending on the layer, so only the mean of many is a prediction. A state's shares are as the DFT code divides it among the atoms, and another division would give other shares.", "zero_of_the_shifts": "The blank only adds HfO₂ to HfO₂, which should shift nothing, yet its vacuum step lies 0.26 ± 0.05 V from that of the stack with no layer, for an unknown cause. So the zero of these shifts is unsure by about that much, and those from the blank were mostly more negative than the measured ones.", "threshold_shift_of_all_cells_V": {"mean": -1.514, "standard_error": 0.102, "cells": 122, "mean_from_the_stack_with_no_layer": -1.242}, "r2SCAN": {"vacuum_step_hafnia_less_silica_eV": -0.846, "slab_gap_eV": 3.843, "highest_filled_state_shares": {"O": 0.95, "Si": 0.0, "Hf": 0.05, "Rb": 0.0, "Ta": 0.0}, "lowest_empty_state_shares": {"O": 0.37, "Si": 0.0, "Hf": 0.1, "Rb": 0.01, "Ta": 0.51}, "threshold_shift_V": -1.012, "largest_force_left_eV_per_angstrom": 0.04, "dopants": {"Rb": {"effective_coordination_number": 5.41, "oxygen_bond_angstrom": 2.885, "share_of_its_oxygens_on_Si": 0.61, "share_of_its_oxygens_on_Hf": 0.43}, "Ta": {"effective_coordination_number": 4.46, "oxygen_bond_angstrom": 1.907, "share_of_its_oxygens_on_Si": 0.12, "share_of_its_oxygens_on_Hf": 0.62}}, "Si_O_Si_bridges": 45, "oxygens_on_one_Si": 6, "O_O_bonds": 0}, "structure_from_the_learned_potentials": {"cell_angstrom": [10.5, 10.5, 30.0], "elements": "O O Si O Si O O O O O Si Si O O O O O O O Si O O Si O O O O O Si O O O O Si O Si O Si O O Si O O O Si O O O Si O Si Si Si Si Si O O O O O O O O O Si Si Si Si O Si O Si Hf O O O Hf Hf O O O O O O Hf Hf O O O O O O O O O O O O O O O Hf Hf O O Hf Hf O O Hf Hf O O O Hf O O Hf Hf Hf O Hf O O O O O Hf O O Hf Hf O Hf O O O O Hf Hf O O Hf Hf Rb Rb Rb O O O O Rb O Ta O Rb O Ta O Rb", "tags": "0001001101111000001110110011010100000101011001001011111111001111100000001122122121212221211112212222221121111222212211221121211222112111121211121111111111111111", "positions_angstrom": [[3.497, 2.172, 6.536], [4.709, 10.22, 8.863], [0.591, 2.062, 8.898], [7.429, 2.567, 9.486], [2.102, 1.363, 6.546], [1.678, 7.81, 5.438], [0.827, 2.082, 10.486], [1.983, 1.412, 12.815], [9.574, 1.588, 8.554], [8.666, 0.734, 10.916], [6.948, 4.006, 9.991], [9.253, 5.356, 11.836], [5.632, 3.9, 10.929], [1.025, 2.388, 5.881], [9.637, 4.157, 6.629], [4.038, 8.484, 6.09], [7.383, 0.137, 8.505], [5.687, 0.768, 6.696], [4.626, 8.303, 10.991], [4.208, 4.434, 11.438], [10.108, 6.192, 10.678], [10.448, 8.305, 9.171], [4.538, 1.017, 9.808], [8.103, 4.627, 10.914], [1.365, 6.654, 7.819], [8.922, 6.267, 8.25], [8.071, 7.78, 10.355], [2.295, 7.8, 10.103], [2.509, 8.99, 6.196], [8.847, 9.178, 12.454], [2.26, 10.498, 5.671], [3.101, 0.914, 10.482], [4.19, 7.248, 8.467], [8.236, 1.189, 9.373], [9.948, 6.637, 5.903], [6.011, 10.142, 7.837], [7.526, 5.428, 6.209], [3.838, 7.275, 10.048], [5.747, 3.474, 6.611], [4.732, 10.126, 12.951], [4.978, 2.168, 7.151], [8.452, 6.56, 12.675], [10.041, 4.538, 12.894], [4.911, 2.234, 8.794], [9.001, 5.64, 6.758], [6.485, 8.184, 12.673], [5.216, 6.1, 6.571], [1.629, 1.094, 8.095], [2.206, 1.97, 11.374], [0.963, 3.523, 8.258], [4.882, 8.519, 12.595], [9.366, 7.118, 9.561], [5.611, 0.929, 12.597], [4.673, 3.565, 14.192], [7.922, 7.916, 11.99], [3.88, 5.806, 10.68], [3.96, 7.801, 13.634], [3.005, 3.396, 11.221], [6.573, 4.87, 8.664], [2.074, 9.091, 7.749], [7.123, 0.682, 13.077], [5.639, 1.089, 10.996], [9.534, 0.772, 13.731], [4.342, 4.68, 13.049], [8.571, 0.285, 12.484], [6.244, 4.941, 7.057], [4.938, 7.596, 7.099], [1.471, 7.997, 8.744], [6.199, 8.6, 7.371], [1.042, 6.544, 6.22], [1.518, 5.007, 5.936], [0.704, 3.779, 6.656], [9.732, 9.323, 20.271], [4.619, 2.716, 20.239], [6.362, 6.48, 22.746], [9.862, 3.958, 22.557], [6.407, 4.034, 20.444], [8.112, 5.365, 23.039], [8.108, 9.244, 24.492], [8.102, 10.397, 20.958], [6.362, 3.956, 22.555], [9.652, 0.76, 19.081], [2.862, 6.48, 22.748], [5.726, 4.016, 15.311], [4.611, 5.366, 23.038], [1.11, 0.118, 23.024], [8.115, 6.805, 24.559], [7.537, 2.683, 19.62], [9.861, 1.237, 22.738], [2.999, 10.255, 18.744], [7.883, 8.201, 19.741], [8.548, 9.886, 16.826], [4.534, 5.182, 20.857], [4.609, 9.245, 24.496], [4.612, 6.805, 24.562], [1.601, 2.186, 19.962], [6.359, 9.208, 22.543], [4.61, 3.991, 24.508], [9.862, 6.483, 22.737], [4.61, 1.55, 24.553], [9.862, 9.211, 22.541], [6.362, 7.955, 24.129], [4.358, 6.236, 19.097], [6.302, 0.081, 18.761], [2.862, 9.206, 22.542], [8.382, 6.248, 19.226], [7.883, 1.33, 18.282], [1.319, 5.097, 20.897], [6.388, 5.477, 18.964], [1.11, 5.366, 23.037], [9.862, 7.953, 24.124], [1.112, 3.992, 24.509], [1.111, 1.549, 24.555], [3.142, 2.104, 17.715], [2.862, 7.954, 24.129], [2.861, 1.232, 22.737], [0.882, 6.805, 17.092], [4.326, 3.709, 16.949], [9.862, 2.699, 24.137], [6.361, 2.698, 24.135], [2.817, 4.717, 18.763], [1.198, 0.822, 18.616], [8.11, 3.991, 24.511], [9.794, 5.01, 18.594], [2.86, 3.956, 22.553], [4.931, 8.052, 19.859], [1.152, 10.039, 20.717], [4.61, 0.116, 23.023], [1.107, 6.804, 24.559], [6.361, 1.233, 22.741], [4.546, 1.241, 18.917], [2.735, 3.662, 20.512], [8.111, 1.549, 24.557], [3.006, 9.062, 20.372], [4.575, 10.44, 20.845], [5.708, 2.405, 17.652], [0.315, 9.257, 18.36], [1.11, 9.244, 24.495], [0.978, 5.928, 19.085], [8.111, 0.119, 23.023], [0.646, 0.965, 16.577], [7.967, 5.261, 20.951], [6.408, 9.353, 20.413], [2.861, 2.698, 24.133], [0.787, 3.024, 14.457], [2.212, 6.182, 14.671], [6.151, 7.338, 15.604], [8.574, 7.113, 17.232], [3.366, 3.376, 15.174], [8.592, 1.913, 16.429], [10.473, 9.049, 15.345], [8.402, 4.563, 15.618], [10.169, 7.284, 19.892], [9.578, 0.437, 15.696], [2.564, 7.324, 19.487], [3.087, 0.341, 15.166], [4.447, 5.73, 17.158], [10.117, 8.167, 16.984], [5.01, 2.162, 13.435], [1.267, 9.232, 12.329]]}, "structure_after_r2SCAN": {"cell_angstrom": [10.5, 10.5, 30.0], "elements": "O O Si O Si O O O O O Si Si O O O O O O O Si O O Si O O O O O Si O O O O Si O Si O Si O O Si O O O Si O O O Si O Si Si Si Si Si O O O O O O O O O Si Si Si Si O Si O Si Hf O O O Hf Hf O O O O O O Hf Hf O O O O O O O O O O O O O O O Hf Hf O O Hf Hf O O Hf Hf O O O Hf O O Hf Hf Hf O Hf O O O O O Hf O O Hf Hf O Hf O O O O Hf Hf O O Hf Hf Rb Rb Rb O O O O Rb O Ta O Rb O Ta O Rb", "tags": "0001001101111000001110110011010100000101011001001011111111001111100000001122122121212221211112212222221121111222212211221121211222112111121211121111111111111111", "positions_angstrom": [[3.497, 2.172, 6.536], [4.709, 10.22, 8.863], [0.591, 2.062, 8.898], [7.444, 2.57, 9.491], [2.102, 1.363, 6.546], [1.678, 7.81, 5.438], [0.847, 2.068, 10.48], [1.994, 1.412, 12.818], [9.574, 1.588, 8.554], [8.704, 0.69, 10.868], [6.943, 4.001, 9.985], [9.288, 5.31, 11.806], [5.608, 3.869, 10.883], [1.025, 2.388, 5.881], [9.637, 4.157, 6.629], [4.038, 8.484, 6.09], [7.383, 0.137, 8.505], [5.687, 0.768, 6.696], [4.654, 8.343, 10.925], [4.21, 4.443, 11.416], [10.129, 6.158, 10.648], [10.448, 8.305, 9.171], [4.57, 1.015, 9.806], [8.082, 4.63, 10.92], [1.365, 6.654, 7.819], [8.922, 6.267, 8.25], [8.065, 7.722, 10.338], [2.295, 7.796, 10.101], [2.509, 8.99, 6.196], [8.804, 9.129, 12.415], [2.26, 10.498, 5.671], [3.157, 0.959, 10.52], [4.19, 7.248, 8.467], [8.236, 1.189, 9.373], [9.948, 6.637, 5.903], [6.011, 10.142, 7.837], [7.526, 5.428, 6.209], [3.842, 7.289, 10.038], [5.747, 3.474, 6.611], [4.847, 10.095, 12.913], [4.978, 2.168, 7.151], [8.515, 6.517, 12.667], [10.097, 4.457, 12.822], [4.911, 2.234, 8.794], [9.001, 5.64, 6.758], [6.469, 8.042, 12.63], [5.216, 6.1, 6.571], [1.629, 1.094, 8.095], [2.214, 1.993, 11.387], [0.963, 3.523, 8.258], [4.898, 8.499, 12.533], [9.378, 7.103, 9.555], [5.693, 0.903, 12.528], [4.715, 3.508, 14.092], [7.923, 7.841, 11.97], [3.899, 5.83, 10.68], [3.901, 7.81, 13.519], [2.967, 3.447, 11.241], [6.573, 4.87, 8.664], [2.074, 9.091, 7.749], [7.201, 0.713, 13.048], [5.738, 1.016, 10.928], [9.655, 0.696, 13.586], [4.415, 4.697, 13.016], [8.611, 0.243, 12.418], [6.244, 4.941, 7.057], [4.938, 7.596, 7.099], [1.471, 7.997, 8.744], [6.199, 8.6, 7.371], [1.042, 6.544, 6.22], [1.518, 5.007, 5.936], [0.704, 3.779, 6.656], [9.744, 8.99, 19.965], [4.646, 2.402, 19.978], [6.385, 6.16, 22.412], [9.885, 3.637, 22.222], [6.422, 3.716, 20.118], [8.135, 5.045, 22.704], [8.131, 8.924, 24.158], [8.117, 10.086, 20.616], [6.385, 3.636, 22.22], [9.696, 0.436, 18.821], [2.885, 6.16, 22.414], [5.784, 3.88, 15.208], [4.634, 5.046, 22.704], [1.133, -0.203, 22.69], [8.138, 6.485, 24.224], [7.583, 2.345, 19.392], [9.884, 0.917, 22.404], [3.032, 9.944, 18.426], [7.897, 7.881, 19.422], [8.598, 9.615, 16.583], [4.555, 4.882, 20.536], [4.632, 8.925, 24.162], [4.635, 6.484, 24.227], [1.629, 1.864, 19.739], [6.382, 8.888, 22.208], [4.633, 3.671, 24.173], [9.885, 6.162, 22.402], [4.633, 1.229, 24.219], [9.885, 8.891, 22.206], [6.386, 7.635, 23.794], [4.362, 5.982, 18.806], [6.318, -0.228, 18.444], [2.885, 8.886, 22.208], [8.382, 5.928, 18.882], [7.923, 1.011, 18.05], [1.343, 4.783, 20.549], [6.391, 5.118, 18.602], [1.134, 5.045, 22.703], [9.885, 7.633, 23.789], [1.135, 3.671, 24.175], [1.134, 1.229, 24.221], [3.166, 1.846, 17.486], [2.885, 7.634, 23.795], [2.884, 0.912, 22.402], [0.868, 6.523, 16.771], [4.321, 3.505, 16.815], [9.885, 2.378, 23.802], [6.384, 2.378, 23.8], [2.868, 4.394, 18.427], [1.234, 0.509, 18.398], [8.133, 3.671, 24.176], [9.804, 4.696, 18.24], [2.883, 3.636, 22.219], [4.941, 7.765, 19.554], [1.181, 9.717, 20.387], [4.633, -0.204, 22.688], [1.13, 6.484, 24.224], [6.384, 0.912, 22.406], [4.578, 0.943, 18.641], [2.771, 3.354, 20.198], [8.134, 1.229, 24.222], [3.037, 8.752, 20.053], [4.603, 10.14, 20.522], [5.722, 2.145, 17.419], [0.331, 8.938, 18.062], [1.133, 8.924, 24.161], [0.983, 5.623, 18.755], [8.134, -0.201, 22.689], [0.733, 0.727, 16.365], [7.972, 4.962, 20.608], [6.435, 9.045, 20.089], [2.884, 2.378, 23.798], [0.799, 2.964, 14.536], [2.181, 6.055, 14.375], [6.128, 6.968, 15.333], [8.566, 6.829, 16.908], [3.395, 3.27, 15.026], [8.658, 1.661, 16.244], [10.513, 8.829, 15.073], [8.432, 4.324, 15.428], [10.169, 6.954, 19.549], [9.662, 0.207, 15.506], [2.563, 7.022, 19.18], [3.183, 0.166, 15.058], [4.395, 5.58, 16.882], [10.106, 7.893, 16.679], [5.032, 2.154, 13.26], [1.273, 9.235, 12.314]]}, "run_times": ["melt and quench of 2 cells with the learned potential PET-MAD, 64 runs (160 atoms): 2,483 to 6,581 s each on 4 vCPUs (AMD EPYC, Intel Xeon).", "r²SCAN relaxation, 122 runs (160 atoms): 119 to 1,539 s each on 16 vCPUs (AMD EPYC, Intel Xeon).", "HSE06 single point, 3 runs (160 atoms): 380 to 467 s each on 16 vCPUs (AMD EPYC)."]}